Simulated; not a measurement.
{"formula": "YAgSi", "space_group": "P-62m", "property": "Seebeck coefficient against doping and temperature", "of": {"carriers": "electrons"}, "method": {"name": "Boltzmann equation at a constant relaxation time, on r²SCAN's bands with spin–orbit coupling", "program": "The DFT code and BoltzTraP2 26.3.1", "known_error": "In our tests on six undoped semimetals at 300 K, it had the wrong sign in four, and missed the measured coefficients by 9 to 177 μV/K. In later tests with the DFT code on ScAs and WSi₂, whose bands overlap by over 1 eV, it had the right signs, and missed their small coefficients by up to 7 μV/K. Our only test on a doped crystal whose bands overlap by over 0.1 eV in r²SCAN was Cu₃SbSe₄, which is really a semiconductor, and there it missed measured coefficients by up to 340 μV/K."}, "notes": ["BoltzTraP2 interpolated the bands from 467 k-points that symmetry leaves distinct, and misses further points near the edges by about 1 meV.", "Each mass is that of one parabolic band with as many electrons and the same conductivity or Seebeck coefficient. Those are of the electrons alone, and count the undoped crystal's own among them.", "The values without an axis are for grains of all orientations side by side.", "While one sign of carrier conducts, the coefficient depends on how the relaxation time changes with energy, and not on its length. The second set of values has scattering in proportion to the density of states, which in doped crystals missed measurements by more, nearly always falling short, and sometimes had the wrong sign. Among undoped semimetals it had the measured sign in CoSi, NbP, NbAs, TaAs and ScAs, but on r²SCAN's bands not in Fe₂VAl.", "Doping only moves the Fermi level in the static crystal's bands, which is crude at 10²¹ per cm³. Phonon drag and polarons are left out, and whether the crystal can be so doped or so heated isn't calculated."], "caution": "Some of these results are doubtful; see the notes after them.", "structure": {"cell": {"a": 7.041, "c": 4.191}, "sites": [["Y", "3f", 0.4173, 0, 0], ["Ag", "3g", 0.7503, 0, 0.5], ["Si", "1a", 0, 0, 0], ["Si", "2d", "1/3", "2/3", 0.5]], "relaxed_in": "r²SCAN", "starting_structure": "a calculated one from the Materials Project"}, "values": {"net_doping_per_cm3": [1e+18, 1e+19, 1e+20, 1e+21], "seebeck_coefficient_microvolt_per_K": {"300 K": [-18, -18, -21, -14], "600 K": [-15, -15, -20, -31], "900 K": [-5, -6, -12, -38]}, "seebeck_coefficient_with_scattering_by_density_of_states_microvolt_per_K": {"300 K": [-29, -29, -33, -9], "600 K": [-32, -33, -36, -23], "900 K": [-28, -28, -31, -28]}, "seebeck_coefficient_by_axis_microvolt_per_K": {"a": {"300 K": [-6, -6, -10, -8], "600 K": [4, 4, -3, -30], "900 K": [19, 18, 11, -36]}, "c": {"300 K": [-26, -26, -27, -17], "600 K": [-27, -28, -31, -32], "900 K": [-21, -22, -26, -39]}}, "conductivity_over_relaxation_time_1e18_per_ohm_m_s": {"300 K": [34, 35, 36, 56], "600 K": [39, 39, 40, 55], "900 K": [44, 44, 45, 56]}, "conductivity_over_relaxation_time_by_axis_1e18_per_ohm_m_s": {"a": {"300 K": [20, 20, 20, 29], "600 K": [22, 22, 23, 29], "900 K": [26, 26, 26, 30]}, "c": {"300 K": [64, 64, 68, 110], "600 K": [71, 71, 74, 110], "900 K": [80, 80, 82, 110]}}, "undoped_seebeck_coefficient_microvolt_per_K": {"300 K": -18, "600 K": -15, "900 K": -5}, "undoped_seebeck_coefficient_with_scattering_by_density_of_states_microvolt_per_K": {"300 K": -29, "600 K": -32, "900 K": -28}, "undoped_seebeck_coefficient_by_axis_microvolt_per_K": {"a": {"300 K": -6, "600 K": 5, "900 K": 19}, "c": {"300 K": -26, "600 K": -27, "900 K": -21}}, "undoped_conductivity_over_relaxation_time_1e18_per_ohm_m_s": {"300 K": 34, "600 K": 39, "900 K": 44}, "undoped_conductivity_over_relaxation_time_by_axis_1e18_per_ohm_m_s": {"a": {"300 K": 20, "600 K": 22, "900 K": 26}, "c": {"300 K": 64, "600 K": 71, "900 K": 80}}, "undoped_carriers_of_each_sign_per_cm3": {"300 K": 2.4e+20, "600 K": 3.1e+20, "900 K": 4.1e+20}, "fermi_level_above_the_conduction_band_bottom_eV": {"300 K": [0.12, 0.12, 0.13, 0.29], "600 K": [0.12, 0.12, 0.14, 0.28], "900 K": [0.13, 0.13, 0.14, 0.28]}, "conductivity_mass_in_electron_masses": {"300 K": [0.32, 0.32, 0.33, 0.51], "600 K": [0.37, 0.37, 0.39, 0.54], "900 K": [0.44, 0.45, 0.46, 0.59]}, "seebeck_mass_in_electron_masses": {"300 K": [0.96, 0.96, 0.96, 0.56], "600 K": [0.92, 0.92, 0.91, 0.73], "900 K": [0.88, 0.88, 0.87, 0.77]}, "highest_power_factor_over_relaxation_time_1e10_W_per_m_K2_s": {"300 K": 2.2, "600 K": 5.4, "900 K": 8.2}, "doping_at_that_power_factor_per_cm3": {"300 K": 5e+20, "600 K": 1e+21, "900 K": 1e+21}, "seebeck_coefficient_at_that_power_factor_microvolt_per_K": {"300 K": -23, "600 K": -31, "900 K": -38}, "overlap_of_these_bands_eV": 0.27}, "ground_state": {"method": "r²SCAN", "program": "dft", "energy_above_hull_meV_per_atom": 0, "magnetic_order": "none"}, "notes_on_the_results": {"notes": ["The undoped crystal's own electrons and holes change the coefficient by 10 μV/K or more up to 10²⁰ per cm³ at 300 K, up to 10²¹ at 600 K and up to 10²¹ at 900 K, and the second set's often at heavier doping and lower temperature too. Those values hang on the overlap, and on giving electrons and holes the same relaxation time. r²SCAN can close a real gap. HSE06 gives these bands no gap.", "The bands have an overlap of 0.27 eV, against an overlap of 0.27 eV without spin–orbit coupling. A narrow gap or an overlap can change much with the method, and these results with it.", "Within 0.3 eV of their bottom, the conduction bands have minima at a point near k = (0.2, 0.18, 0) (6 valleys). Here k is in the reciprocal axes of the conventional cell. Valleys with a barrier of under 15 meV between them count as one.", "If the real crystal has a gap, even HSE06 may leave it too narrow or closed, since the structure was relaxed without one, which can move the bonds that set it.", "The undoped values hang on the overlap, and the coefficient above all on the assumption that electrons and holes have the same relaxation time.", "The highest power factor is sought among the dopings of 10¹⁷ to 10²¹ per cm³ that give the coefficient the carriers' own sign, and leave the Fermi level within 0.5 eV of the overlap. At 600 and 900 K it is still rising at one of those limits. At 300, 600 and 900 K its coefficient is under 100 μV/K in size, so the carriers' own conduction of heat would leave a poor thermoelectric."]}, "run_times": {"this_property": ["r²SCAN+SOC single point with band energies, 4 runs (9 atoms, 360 k-points): from 31 s (bands at 78 k-points) to 63 s (bands at 204 k-points) on 16 vCPUs (AMD EPYC), summing to 3.0 min.", "BoltzTraP2, band interpolation and Boltzmann transport (9 atoms, 22 bands, 467 irreducible k-points): 25 s on 4 vCPUs (AMD EPYC).", "BoltzTraP2, band interpolation and search for valleys (9 atoms, 22 bands, 467 irreducible k-points): 18 s on 4 vCPUs (AMD EPYC).", "Together these used 52 vCPU-minutes."]}}